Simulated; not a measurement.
{"formula": "TiO", "space_group": "P1", "property": "electric field gradients and quadrupole couplings", "method": {"name": "r²SCAN+U (U = 1.4 eV on Ti)", "program": "dft", "known_error": "In our tests on 74 crystals, none a known magnet or with a U, 83 quadrupole couplings lay typically 10% from the measured ones, but small ones can be far off, and in four salts with nearly degenerate d orbitals Fe's Mössbauer splittings were mostly 1.6 to 3 times too large."}, "notes": ["The gradients are for atoms at rest. Vzz is the tensor's principal value of largest size. A coupling is the size of eQVzz/h, for the isotope's tabulated quadrupole moment Q (Stone, IAEA, INDC(NDS)-0833, 2021). A site's number counts its element's sites in the structure's order.", "The gradients are those of the magnetic state, whose order, uneven filling of the orbitals or slight distortion can give a site a gradient or an asymmetry that the structure's symmetry forbids. Where it makes a site's atoms differ, the largest is given. An NQR line leaves out the hyperfine field of that order, which would split it.", "The remaining notes are on the crystal's structure and ground state.", "r²SCAN+U can choose the wrong magnetic order, or give one to a crystal that really has none.", "A U can give moments to a compound with one d electron that really has none, as it does the metal SrVO₃, and VO₂, whose ions really pair."], "caution": "Some of these results are doubtful; see the notes after them.", "values": {"sites": {"Ti1": {"Vzz_1e21_V_per_m2": 2.56, "asymmetry": 0.82, "Vzz_axis": "at 35° to its shortest bond (to O)", "isotope": "49Ti", "quadrupole_coupling_size_MHz": 15.3, "highest_NQR_line_MHz": 3.04}, "Ti2": {"Vzz_1e21_V_per_m2": -3.3, "asymmetry": 0.66, "Vzz_axis": "at 81° to its shortest bond (to O)", "isotope": "49Ti", "quadrupole_coupling_size_MHz": 19.7, "highest_NQR_line_MHz": 4.03}, "Ti3": {"Vzz_1e21_V_per_m2": 1.87, "asymmetry": 0.44, "Vzz_axis": "at 52° to its shortest bond (to O)", "isotope": "49Ti", "quadrupole_coupling_size_MHz": 11.2, "highest_NQR_line_MHz": 2.35}, "Ti4": {"Vzz_1e21_V_per_m2": -1.49, "asymmetry": 0.8, "Vzz_axis": "at 50° to its shortest bond (to O)", "isotope": "49Ti", "quadrupole_coupling_size_MHz": 8.88, "highest_NQR_line_MHz": 1.77}, "Ti5": {"Vzz_1e21_V_per_m2": -3.03, "asymmetry": 0.63, "Vzz_axis": "at 77° to its shortest bond (to O)", "isotope": "49Ti", "quadrupole_coupling_size_MHz": 18.1, "highest_NQR_line_MHz": 3.72}, "Ti6": {"Vzz_1e21_V_per_m2": -2.08, "asymmetry": 0.72, "Vzz_axis": "at 64° to its shortest bond (to O)", "isotope": "49Ti", "quadrupole_coupling_size_MHz": 12.4, "highest_NQR_line_MHz": 2.52}, "Ti7": {"Vzz_1e21_V_per_m2": 1.42, "asymmetry": 0.54, "Vzz_axis": "towards a neighbouring O", "isotope": "49Ti", "quadrupole_coupling_size_MHz": 8.45, "highest_NQR_line_MHz": 1.76}, "O1": {"Vzz_1e21_V_per_m2": -2.42, "asymmetry": 0.46, "isotope": "17O", "quadrupole_coupling_size_MHz": 1.5, "highest_NQR_line_MHz": 0.433}, "O2": {"Vzz_1e21_V_per_m2": 0.94, "asymmetry": 0.07, "isotope": "17O", "quadrupole_coupling_size_MHz": 0.582, "highest_NQR_line_MHz": 0.174}, "O3": {"Vzz_1e21_V_per_m2": 1.62, "asymmetry": 0.81, "isotope": "17O", "quadrupole_coupling_size_MHz": 1.0, "highest_NQR_line_MHz": 0.274}, "O4": {"Vzz_1e21_V_per_m2": -1.93, "asymmetry": 0.56, "isotope": "17O", "quadrupole_coupling_size_MHz": 1.2, "highest_NQR_line_MHz": 0.341}, "O5": {"Vzz_1e21_V_per_m2": -1.9, "asymmetry": 0.07, "isotope": "17O", "quadrupole_coupling_size_MHz": 1.18, "highest_NQR_line_MHz": 0.353}, "O6": {"Vzz_1e21_V_per_m2": -2.1, "asymmetry": 0.43, "isotope": "17O", "quadrupole_coupling_size_MHz": 1.3, "highest_NQR_line_MHz": 0.376}, "O7": {"Vzz_1e21_V_per_m2": -0.86, "asymmetry": 0.57, "isotope": "17O", "quadrupole_coupling_size_MHz": 0.529, "highest_NQR_line_MHz": 0.15}}}, "structure": {"cell": {"a": 4.998, "b": 5.416, "c": 5.777, "alpha": 74.74, "beta": 89.94, "gamma": 82.05}, "sites": [["Ti", "1a", 0, 0, 0], ["Ti", "1a", 0.0032, 0.9979, 0.5053], ["Ti", "1a", 0.1023, 0.466, 0.6346], ["Ti", "1a", 0.1008, 0.467, 0.1377], ["Ti", "1a", 0.5373, -0.0008, 0.7481], ["Ti", "1a", 0.5882, 0.4901, 0.3754], ["Ti", "1a", 0.5998, 0.4594, 0.894], ["O", "1a", 0.2036, 0.7292, 0.321], ["O", "1a", 0.2247, 0.7354, 0.8171], ["O", "1a", 0.3044, 0.2152, 0.9453], ["O", "1a", 0.3101, 0.2227, 0.4467], ["O", "1a", 0.7347, 0.7243, 0.5858], ["O", "1a", 0.7382, 0.7316, 0.0545], ["O", "1a", 0.8016, 0.2211, 0.2037]], "relaxed_in": "r²SCAN+U (U = 1.4 eV on Ti)", "starting_structure": "a calculated one from the Open Quantum Materials Database"}, "ground_state": {"method": "r²SCAN+U", "program": "dft", "energy_above_hull_meV_per_atom": 96, "magnetic_order": "ferrimagnetic"}, "notes_on_the_results": {"notes": ["At O1, O2, O3, O4, O5, O6 and O7, a coarser mesh of k-points may change the gradient by up to a quarter, or by 0.04 × 10²¹ V/m² where it is small.", "Where the asymmetry is near 1, Vzz's sign and axis say little.", "The remaining notes are on the crystal's structure and ground state.", "Another structure of this formula, one from the Materials Project in space group P-62m, lies 83 meV per atom below the crystal.", "The lowest calculated mixture of competing phases rests on the fitted energy of Ti, with which that metal's compounds are usually off by 0.1 eV for each of its atoms, and seldom by over 0.3. Alloys and other metal-rich compounds of Ti are left out in r²SCAN+U, and one of them might lower the mixture.", "The electrons with a U may settle in several states, and this is the lowest that a search found in this cell.", "The crystal comes out as a metal with its U, which suits insulators: a U favours moments, and an order of charges or orbitals that would open a gap can be missed."]}, "run_times": {"this_property": ["r²SCAN+U single point with electric field gradients, 2 runs (14 atoms, spin-polarised): 2.6 min (630 k-points) and 10 min (1,344 k-points) on 16 vCPUs (Intel Xeon)."]}}